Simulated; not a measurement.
{"formula": "K2NaCo2F7", "space_group": "C2", "property": "effective masses", "method": {"name": "r²SCAN+U without spin–orbit coupling or phonons, as the bare bands' conductivity masses, averaged over each edge's carriers at 300 K", "program": "The DFT code and BoltzTraP2 26.3.1"}, "notes": ["A carrier's mass is the harmonic mean over directions.", "The distance to the next band is the least at one k-point, among the states within 0.1 eV of the edge.", "The moments are held in their order, which a real crystal may have lost at 300 K. Another order, even of nearly the same energy, can halve or double a heavy mass.", "Values are capped at 50 mₑ. A heavier mass is only rough, and the interpolation's noise can make it far too light.", "These masses can depend strongly on the U, and with the same U two codes differed by a quarter in one of our tests. Real carriers in such a crystal may hop as small polarons, which are left out.", "The remaining notes are on the crystal's structure and ground state.", "The crystal's structure is within 0.1 Å of space group Imm2.", "In our tests on five chlorides and bromides, the gap in r²SCAN with a U was up to 1.5 eV too narrow. We have tested no fluoride, whose gap may be several eV too narrow.", "r²SCAN+U can choose the wrong magnetic order, or give one to a crystal that really has none.", "With a U, an order of the d orbitals can distort a crystal far more than it really does."], "caution": "Some of these results are doubtful; see the notes after them.", "values": {"electron_mass_mₑ": "over 50", "electron_masses_by_direction_mₑ": {"along c": "over 50", "along b": "over 50", "normal to the bc plane": "over 50"}, "electron_density_of_states_mass_mₑ": 43, "effective_density_of_conduction_states_at_300_K_per_cm3": 7e+21, "distance_to_the_next_conduction_band_of_its_spin_eV": 0.0, "hole_mass_mₑ": 29, "hole_masses_by_direction_mₑ": {"along b": 17, "along c": 21, "normal to the bc plane": "over 50"}, "hole_density_of_states_mass_mₑ": 23, "effective_density_of_valence_states_at_300_K_per_cm3": 2.7e+21, "distance_to_the_next_valence_band_of_its_spin_eV": 0.0}, "structure": {"cell": {"a": 21.363, "b": 4.051, "c": 4.044, "beta": 100.68}, "sites": [["K", "4c", 0.1835, 0, 0.1832], ["Na", "2a", 0, 0.8604, 0], ["Co", "4c", 0.0959, 0.4924, 0.6], ["F", "2b", 0, 0.5314, 0.5], ["F", "4c", 0.0924, 0.5035, 0.0962], ["F", "4c", 0.0933, 0.9948, 0.599], ["F", "4c", 0.1923, 0.4888, 0.6955]], "relaxed_in": "r²SCAN+U (U = 2.3 eV on Co)", "starting_structure": "a calculated one from the Alexandria database"}, "ground_state": {"method": "r²SCAN+U", "program": "dft", "energy_above_hull_meV_per_atom": 52, "magnetic_order": "antiferromagnetic"}, "notes_on_the_results": {"notes": ["Electrons: 240 mₑ along c, 270 along b and 26000 normal to the bc plane, with a harmonic mean of 380. Their density-of-states mass, with all bands and valleys, is 42.6 mₑ. At the edge's own wavevector, the next band of its spin lies 0.02 eV higher. Among the states within 0.1 eV of the edge, that vertical distance falls to zero.", "Holes: 17.4 mₑ along b, 21.0 along c and 3300 normal to the bc plane, with a harmonic mean of 28.5. Their density-of-states mass, with all bands and valleys, is 22.5 mₑ. Two bands of one spin meet at the edge, to within 5 meV.", "The magnetic cell is twice as large as the crystal's primitive cell. That folds the bands, so the next band can be the same one, brought from another wavevector.", "The remaining notes are on the crystal's structure and ground state.", "The crystal's relaxation began in space group I4/mmm with 12 atoms in the primitive cell, and didn't keep that symmetry."], "on_the_method": {"known_error": "We have no test on magnets or on bands as narrow as its electrons' and holes', whose masses depend strongly on the functional and the U, and whose real carriers often hop as small polarons."}}, "run_times": {"this_property": ["r²SCAN+U single point with band energies, 4 runs (24 atoms, 120 k-points, spin-polarised): from 2.1 min (bands at 80 k-points) to 5.8 min (bands at 320 k-points) on 16 vCPUs (Intel Xeon), summing to 16 min.", "BoltzTraP2, band interpolation and Boltzmann transport (24 atoms, 14 bands, 116 irreducible k-points): 4 s on 4 vCPUs (AMD EPYC).", "Together these used 4.3 vCPU-hours."]}}